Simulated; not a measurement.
{"subject": "Diffusion of one H adatom on monolayer 1T-PtS₂", "series": ["Adatoms on monolayer 1T-PtS₂, in which the adatom changes", "H adatoms on free-standing monolayers, in which the monolayer changes"], "substrate": "The cell has Pt₁₆S₃₂ and one adatom, in 14.09 × 14.09 Å at 60°, and is 18.0 Å high. The sheet is free-standing, with no atom held, and its unstrained r²SCAN+rVV10 lattice constant is 3.523 Å. The clean slab was relaxed in each semilocal method, also from one random shake, which found nothing lower by over 0.02 eV.", "method": {"r²SCAN+rVV10": "Plane-wave PAW in the DFT code, with a cutoff of 570 eV (the middle of a smooth one), 2 × 2 k-points centred on Γ, Gaussian smearing of 0.01 eV extrapolated to zero, and a dipole correction. Spin is collinear, with a free moment. Each site and saddle is converged to 0.03 eV/Å on DFT's own forces, and each saddle's DFT curvature along its path is negative or nearly zero, unless a doubt says otherwise. Forces had an SCF tolerance of 1e-6 eV an atom, which is looser than the default. Each energy had the default, and the program's search for lower electronic states.", "rev-vdW-DF2": "Converged in the same way at its own lattice constant (+0.8%), with a cutoff of 510 eV. Its points began at r²SCAN+rVV10's, and it had no search of its own for other sites or paths.", "PBEsol": "Converged in the same way at its own lattice constant (+0.3%), with a cutoff of 510 eV. Its points began at r²SCAN+rVV10's, and it had no search of its own for other sites or paths.", "HSE06+D3(BJ)": "Single points on r²SCAN+rVV10's structures, at 510 eV, with the search for lower electronic states. D3 has its published weights, under which its coefficients can jump along a path, so the barriers are HSE06's without it. Only each route's highest saddle was repeated.", "search": "The learned potential PET-MAD-S v1.6.0 and then PET-OMat-S v1.0.0, corrected to this case's 23 r²SCAN+rVV10 points, proposed the structures. From 8 unlike places it found 2 sites and traced 4 paths between sites. Exchange with the surface's atoms isn't covered. Every energy here is DFT's, but which sites a saddle joins, and the stability of each point in other directions, rest on that corrected potential.", "left_out": "The energies have no zero-point or thermal part, and no spin–orbit coupling. The cell is neutral, and the surface has no defects but those named."}, "known_errors": ["Against 87 measured barriers on flat faces, mostly of metals, r²SCAN+rVV10's median error is 26% (0.08 eV), more often too high than too low, which misses our mark of 20%. Between cases that share an adatom or a substrate and differ by over 0.1 eV, it has the right order in 169 of 186 pairs, with a mean error of 47% of the mean difference. The measurements have errors too, and those of different laboratories sometimes differ severalfold. Only 9 of them aren't on metals (Ge(001), Si(001), TiO2(110), graphene), and there the median error is 31% (0.09 eV), or 26% in PBEsol.", "Against 26 measured adsorption energies of metal atoms, nearly all on metals, r²SCAN+rVV10's median error is 26% (0.53 eV; always guessing the measured median gives 15%), and it binds too strongly in 21. That misses our mark of 10%.", "A harder search from other starts, begun on another potential, was made for 10 random cases of this sort. It changed 1 of 8 barriers by over 0.03 eV (+0.03 eV), and 1 more had a value in only one of the searches. Rearranged structures are only met by chance, and it met one over 0.1 eV below the usual search's lowest in none of those cases. In one its lowest site was 0.4 eV (15%) higher.", "In 5 random cases on sheets, a wider cell changed barriers by a mean of 0.01 eV (2% of their mean size) and at most 0.02 eV, and adsorption energies by a mean of 0.03 eV (1% of their mean size) and at most 0.08 eV. In 1 case the larger cell gave no barrier."], "meanings": "An adsorption energy is from the clean slab and the free atom, and is negative where the atom binds. A barrier for hopping is the highest saddle on the lowest route that was found from the adatom's lowest site to a copy of it, less that site's energy. A structure counts as rearranged, and not as a site, if an atom of the slab has left its place, or if the adatom lies over 2 Å below where it would touch the slab from above (by covalent radii).", "energies_eV": {"barrier for hopping, in the easiest direction": {"r²SCAN+rVV10": 0.732, "rev-vdW-DF2": 0.593, "PBEsol": 0.473, "HSE06": 0.931}, "adsorption energy": {"r²SCAN+rVV10": -1.521, "rev-vdW-DF2": -1.564, "PBEsol": -1.502, "HSE06+D3(BJ)": -1.527}}, "agreement_between_methods": ["The barrier for hopping spans 0.458 eV among these 4 methods, or 67% of their mean size.", "The adsorption energy spans 0.062 eV among these 4 methods, or 4% of their mean size.", "They agree on the sign of each energy that more than one of them gives."], "rates_per_second": {"about": "At 25, 100, 250 and 400 °C, for crossing one copy of that saddle from the site that its barrier counts from, by transition-state theory with no tunnelling or recrossing. The prefactors haven't been checked against measurements, and an error of 0.1 eV in a barrier changes a rate 49-fold at 25 °C and 5.6-fold at 400 °C.", "hopping, in the easiest direction": {"prefactor": "6.2e12, 7.8e12, 1.1e13, 1.4e13 (assumed to be kT/h, so these rates may be tenfold off or more)", "r²SCAN+rVV10": "2.6e0, 1.0e3, 9.7e5, 4.6e7", "rev-vdW-DF2": "5.9e2, 7.6e4, 2.1e7, 5.1e8", "PBEsol": "6.3e4, 3.2e6, 3.0e8, 4.0e9", "HSE06": "1.1e-3, 2.1e0, 1.2e4, 1.5e6", "fastest_over_slowest": "5.5e7, 1.5e6, 2.6e4, 2.7e3"}}, "routes_in_r²SCAN+rVV10": {"barrier for hopping, in the easiest direction": "Routes of this height span the whole plane. On the corrected potential one of them has 3 moves, of 1.1, 1.5 and 1.5 Å, and advances by (-3.5, 0.0) Å."}, "sites_and_saddles_in_r²SCAN+rVV10": {"lowest site": {"place": "0.7 Å from the site above a chalcogen of the lower plane", "nearest_neighbours_A": "1 S at 1.37", "height_over_the_clean_slab's_outermost_atom_A": 1.13, "most_displaced_atom_of_the_slab": "S, by 0.42 Å", "adatom's_Bader_charge_e": 0.02, "adatom's_Hirshfeld_moment_muB": 0.02, "cell's_moment_muB": 1.0, "highest_filled_and_lowest_empty_level_at_the_sampled_k_points_from_the_vacuum_eV": {"r²SCAN+rVV10": [-5.68, -4.97], "HSE06+D3(BJ)": [-6.07, -4.7]}, "atoms_around_the_adatom_A": "H 0.00 0.00 0.00; S -0.94 -0.54 -0.83; S 0.62 2.42 -1.08; S 2.40 -0.67 -1.08; Pt -1.16 1.36 -2.27; Pt 0.60 -1.68 -2.27; Pt 2.36 1.36 -2.34; S 0.59 0.34 -3.54; S -2.97 2.37 -1.09; S 0.57 -3.76 -1.09"}, "saddle of the hop": {"energy_over_the_lowest_site_eV": 0.732, "place": "0.6 Å from the site above a chalcogen of the lower plane", "nearest_neighbours_A": "2 S at 1.71, 1 Pt at 2.48", "height_over_the_clean_slab's_outermost_atom_A": 0.7, "most_displaced_atom_of_the_slab": "S, by 0.24 Å", "adatom's_Bader_charge_e": 0.13, "adatom's_Hirshfeld_moment_muB": 0.07, "cell's_moment_muB": 1.0, "highest_filled_and_lowest_empty_level_at_the_sampled_k_points_from_the_vacuum_eV": {"r²SCAN+rVV10": [-5.49, -5.29], "HSE06+D3(BJ)": [-5.62, -5.06]}, "adatom's_rough_share_of_the_motion_along_the_path": 0.46, "atoms_around_the_adatom_A": "H 0.00 0.00 0.00; S -1.08 -1.18 -0.60; S 0.48 1.53 -0.60; Pt -1.26 0.73 -2.01; S 2.33 -1.34 -0.69; Pt 0.54 -2.32 -1.92; Pt 2.28 0.69 -1.92; S 0.55 -0.31 -3.21; S -3.00 1.73 -0.74"}, "other site 1": {"energy_over_the_lowest_site_eV": 0.133, "place": "a bond's middle", "nearest_neighbours_A": "1 S at 1.40, 1 Pt at 1.98", "height_over_the_clean_slab's_outermost_atom_A": 0.23, "most_displaced_atom_of_the_slab": "S, by 0.64 Å", "adatom's_Bader_charge_e": 0.06, "adatom's_Hirshfeld_moment_muB": 0.02, "cell's_moment_muB": 1.0, "highest_filled_and_lowest_empty_level_at_the_sampled_k_points_from_the_vacuum_eV": {"r²SCAN+rVV10": [-5.81, -5.17]}, "atoms_around_the_adatom_A": "H 0.00 0.00 0.00; S 1.20 0.70 0.18; Pt -1.08 -0.62 -1.53; S -1.06 -2.63 -0.29; S -2.81 0.39 -0.29; Pt 2.57 -0.54 -1.35; Pt 0.82 2.50 -1.35; S 0.80 -1.53 -2.63; S -0.92 1.46 -2.63; S 2.53 -2.62 -0.18; S -1.01 3.50 -0.18; S 2.55 1.47 -2.63; Pt 0.76 -3.61 -1.47; Pt -2.75 2.47 -1.47"}}, "clean_surface": {"band_edges_on_a_Γ_centred_3x3_mesh_from_the_vacuum_eV": {"r²SCAN+rVV10": [-6.68, -4.6], "HSE06+D3(BJ)": [-7.04, -4.33]}, "the_same_at_the_k_points_of_the_adatom's_runs,_which_can_miss_the_edges": {"r²SCAN+rVV10": [-6.68, -4.6], "HSE06+D3(BJ)": [-7.08, -4.33]}}, "free_atom": {"moment_muB": {"r²SCAN+rVV10": 1.0, "rev-vdW-DF2": 1.0, "PBEsol": 1.0, "HSE06+D3(BJ)": 1.0}}, "run_times": ["r²SCAN+rVV10 scan of a sheet's lattice constant in the DFT code (3 atoms): 19 s on 8 vCPUs (AMD EPYC).", "r²SCAN+rVV10 relaxation of a clean slab (48 atoms): 124 s on 16 vCPUs (AMD EPYC).", "search for sites and paths on the learned potential PET-MAD-S v1.6.0 (49 atoms): 216 s on 8 vCPUs (AMD EPYC).", "r²SCAN+rVV10 single points that steer the search in the DFT code, 6 runs (49 atoms): 9 to 22 s each on one H100.", "search for sites and paths on the learned potential PET-OMat-S v1.0.0, corrected to the DFT points so far, 3 runs (49 atoms): 349 to 623 s each on 8 vCPUs (AMD EPYC, Intel Xeon).", "r²SCAN+rVV10 points that settle a minimum, and its search for lower states, in the DFT code, 2 runs (49 atoms): 33 to 38 s each on one H100.", "r²SCAN+rVV10 points that settle a saddle, and its search for lower states, in the DFT code (49 atoms): 111 s on one H100.", "r²SCAN+rVV10 single point of a clean slab, with the search for lower states, in the DFT code (48 atoms): 245 s on 16 vCPUs (AMD EPYC 9755).", "r²SCAN+rVV10 states of a free atom in the DFT code (1 atoms): 39 s on 8 vCPUs (AMD EPYC).", "r²SCAN+rVV10 single point of a clean slab, for its band edges, in the DFT code (48 atoms): 8 s on one H100.", "rev-vdW-DF2 scan of a sheet's lattice constant in the DFT code (3 atoms): 51 s on 8 vCPUs (Intel Xeon).", "rev-vdW-DF2 relaxation of a clean slab, 2 runs (48 atoms): 15 to 245 s each on 16 vCPUs (Intel Xeon).", "rev-vdW-DF2 single point of a clean slab, with the search for lower states, in the DFT code (48 atoms): 15 s on one H100.", "rev-vdW-DF2 states of a free atom in the DFT code (1 atoms): 23 s on 8 vCPUs (AMD EPYC).", "rev-vdW-DF2 points that settle a minimum, and its search for lower states, in the DFT code, 2 runs (49 atoms): 24 to 29 s each on one H100.", "rev-vdW-DF2 points that settle a saddle, and its search for lower states, in the DFT code (49 atoms): 30 s on one H100.", "PBEsol scan of a sheet's lattice constant in the DFT code (3 atoms): 34 s on 8 vCPUs (Intel Xeon).", "PBEsol relaxation of a clean slab, 2 runs (48 atoms): 13 to 53 s each on 16 vCPUs (AMD EPYC, Intel Xeon).", "PBEsol single point of a clean slab, with the search for lower states, in the DFT code (48 atoms): 11 s on one H100.", "PBEsol states of a free atom in the DFT code (1 atoms): 8 s on 8 vCPUs (AMD EPYC).", "PBEsol points that settle a minimum, and its search for lower states, in the DFT code, 2 runs (49 atoms): 28 s each on one H100.", "PBEsol points that settle a saddle, and its search for lower states, in the DFT code (49 atoms): 39 s on one H100.", "HSE06+D3(BJ) single point of a clean slab, with the search for lower states, in the DFT code (48 atoms): 460 s on 32 vCPUs (AMD EPYC).", "HSE06+D3(BJ) states of a free atom in the DFT code (1 atoms): 17 s on 8 vCPUs (AMD EPYC).", "HSE06+D3(BJ) single point of a clean slab, for its band edges, in the DFT code (48 atoms): 9 s on one H100.", "HSE06+D3(BJ) single points, with the search for lower states, in the DFT code (49 atoms): 101 s on one H100."]}